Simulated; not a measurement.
{"formula": "CdGa2S4", "space_group": "I-4", "property": "the band gap in LAK, TASK, mTASK or HLE17, semilocal stand-ins for a hybrid", "method": {"name": "a meta-GGA made for gaps, starting from the crystal as relaxed in r²SCAN", "program": "VASP 6.6.1", "settings": {"functional": "HLE17"}, "run_in": "HLE17", "in_general": "Each meta-GGA is self-consistent on the ground state's structure and magnetic order, without spin–orbit coupling. In our tests against measured gaps, mean errors for s–p semiconductors and wide-gap insulators were: TASK +0.1 and −0.5 eV, mTASK +0.4 and +0.5, LAK −0.2 and −2.4, HLE17 −0.3 and −1.7, and r²SCAN −0.6 and −2.5. All were low for oxides with empty d shells, and TASK averaged −0.7 in oxides and fluorides. VASP gives the levels, and our own scripts find the band edges. Any check in GPAW calls Libxc through a wrapper of our own for LAK and HLE17, and makes some of its PAW files afresh.", "caveats": ["HLE17's authors scaled its exchange and correlation empirically, partly to match semiconductors' measured band gaps, and this crystal may have been among those used."]}, "structure": {"cell": {"a": 5.6, "c": 10.198}, "sites": [["Cd", "2a", 0, 0, 0], ["Ga", "2b", 0, 0, 0.5], ["Ga", "2c", 0, 0.5, 0.25], ["S", "8g", 0.2332, 0.2271, 0.6354]], "relaxed_in": "r²SCAN", "starting_structure": "a measured one from the Crystallography Open Database"}, "values": {"band_gap_in_HLE17_in_eV": 2.92, "excess_of_the_least_direct_gap_over_the_band_gap_in_HLE17_in_eV": 0}, "notes_on_the_results": {"notes": ["Band gap in HLE17, by VASP, on the structure that r²SCAN gave: 2.92 eV, direct, at Γ.", "Band gap in r²SCAN itself, by our DFT code in the ground state: 2.73 eV, direct, at Γ."]}, "run_times": {"this_calculation": ["VASP, HLE17 ground state and band-edge search (7 atoms, 4×4×4 k-mesh): 2.1 min on 16 vCPUs (AMD EPYC)."]}}